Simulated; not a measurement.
{"reaction": "AsH2(NMe2) → AsH3 + MeN=CH2", "what": "β-Hydride elimination from NMe2 in (dimethylamino)arsine, in the gas", "ligands": {"NMe2": "dimethylamido"}, "about": "Each species is calculated as one uncharged molecule in vacuum, in its lowest form found, whatever its form in a real solid, liquid or vapour. Molecules are chosen to fill series, and some have never been made.", "series": ["β-Hydride elimination from NMe2 in MH2(NMe2), in the gas", "β-Hydride elimination from X in AsH2X, in the gas"], "method": {"program": "The DFT code, in Gaussian basis sets, with all electrons and scalar relativity (X2C).", "structures": "Shapes, conformers and spins were searched with the learned potential OrbMol-v2. The lowest few of each spin were then relaxed in PBE0-D3(BJ), which also gave the harmonic vibrations. That used x2c-TZVPPall on C and H, and the energies' basis on other atoms.", "energies": "Single points on those structures, each with a search for lower electronic states, in x2c-TZVPPall (quadruple zeta from K on) with added diffuse functions, and with no counterpoise correction. Open shells are unrestricted, and so is a singlet where that lowers it. Each species has the spin that is lowest in ωB97M-V, which is the main method. ωB97M(2) is a double hybrid.", "CCSD(T)": "On restricted Hartree–Fock orbitals, in x2c-TZVPPall, plus MP2's change on going to x2c-QZVPPall with added diffuse functions. Hf to Hg instead have cc-pwCVTZ-PP and cc-pwCVQZ-PP, with core potentials. The valence is correlated, with any shells just under it, and the rest is frozen. It isn't extrapolated to a complete basis.", "thermal_terms": "An ideal gas at 1 bar, of rigid rotors with PBE0-D3(BJ)'s unscaled harmonic vibrations. The entropy of modes under about 100 cm⁻¹ is damped by Grimme's formula. Only one conformer counts, so entropies and free energies of floppy molecules are rough. All the methods share these terms, and the spin–orbit shift.", "charges_and_bond_orders": "Intrinsic charges and spin populations come from the DFT code's own form of intrinsic atomic orbitals, and bond orders are Wiberg–Mayer indices in similar orbitals.", "spin_orbit_coupling": "Only degenerate radicals' first-order lowering is counted, from their PBE0 orbitals, or for a free atom from the DFT code's built-in PBE atom."}, "check_against_measurements": "This kind of step is unchecked, as the check had no such case. On 16 measured enthalpies of reductive elimination (of H2, CH4, SiH4 or a halogen, mostly from groups 13 and 14), ωB97M-V is off by a mean of 11 kJ/mol (3.7%), and passes the marks that were set beforehand.", "check_of_the_search": "Of 139 random reactions that were searched again, with 2.5 times the effort and other random starts, 0 of 263 species and 2 of 32 saddles came out over 4 kJ/mol lower. The largest fall in a barrier was 41 kJ/mol (13%). The reaction enthalpies moved by a mean of 0.1 kJ/mol (0.04%). That leaves out 1 whose repeat hadn't ended.", "products_less_reactants": {"enthalpy_at_298_K_kJ_per_mol": {"ωB97M-V": 61.5, "PBE0-D3(BJ)": 70.7, "r²SCAN-D4": 62.0, "ωB97M(2)": 64.3, "CCSD(T)": 58.2}, "agreement": "The 5 values agree on its sign. They span 13 kJ/mol, or 20% of ωB97M-V's.", "its_parts_kJ_per_mol": {"ωB97M-V electronic energy": 77.8, "spin–orbit shift": 0.0, "PBE0-D3(BJ) zero-point energy": -20.4, "heating to 298 K": 4.0}, "PBE0-D3(BJ)_entropy_at_298_K_J_per_mol_K": 151, "ωB97M-V_Gibbs_energy_at_1_bar_kJ_per_mol": {"298 K": 17, "500 K": -14, "700 K": -43}, "D3(BJ)_dispersion's_part_of_PBE0's_value_kJ_per_mol": 10.0}, "species": [{"species": "AsH2(NMe2)", "name": "(dimethylamino)arsine", "formula": "C2H8AsN", "spin": "singlet", "starts_relaxed": {"by the learned potential": 24, "by DFT, until clearly higher": 1}, "in_PBE0-D3(BJ)": {"bonds_to_the_centre": [{"ligand": "H", "count": 1, "distances_Å": {"As–H": 1.521}, "bond_order": 0.97, "relaxed_force_constant_N_per_m": 279, "ligand's_intrinsic_charge_e": -0.03}, {"ligand": "H", "count": 1, "distances_Å": {"As–H": 1.542}, "bond_order": 0.93, "relaxed_force_constant_N_per_m": 247, "ligand's_intrinsic_charge_e": -0.07}, {"ligand": "NMe2", "count": 1, "distances_Å": {"As–N": 1.851}, "bond_order": 0.93, "relaxed_force_constant_N_per_m": 291, "ligand's_intrinsic_charge_e": -0.26}], "angles_degrees": {"H–As–H": [91], "H–As–N": [95, 99]}, "centre's_charge_e": {"intrinsic": 0.36, "Bader": 1.05}, "dipole_moment_D": 0.8, "highest_filled_level_eV": -6.51, "orbital_gap_eV": 6.18, "zero_point_energy_kJ_per_mol": 256.9, "entropy_at_298_K_J_per_mol_K": 332, "strongest_harmonic_infrared_bands_[cm⁻¹,km/mol]": [[993, 76], [2066, 166], [2185, 111], [2955, 157], [3053, 80]], "atoms_Å": "As 0.000 0.000 0.000; H 1.110 0.921 0.482; H -0.940 0.505 1.113; C -1.650 0.568 -2.129; N -0.545 1.117 -1.372; C -0.754 2.504 -1.031; H -2.614 0.625 -1.599; H -1.758 1.120 -3.068; H -1.457 -0.477 -2.376; H -0.938 3.082 -1.943; H -1.614 2.655 -0.356; H 0.132 2.911 -0.544"}}, {"species": "AsH3", "name": "arsine", "formula": "H3As", "spin": "singlet", "starts_relaxed": {"by the learned potential": 16, "by DFT, until clearly higher": 3}, "in_PBE0-D3(BJ)": {"bonds_to_the_centre": [{"ligand": "H", "count": 3, "distances_Å": {"As–H": 1.518}, "bond_order": 1.0, "relaxed_force_constant_N_per_m": 284, "ligand's_intrinsic_charge_e": -0.01}], "angles_degrees": {"H–As–H": [92]}, "centre's_charge_e": {"intrinsic": 0.03, "Bader": 0.8}, "dipole_moment_D": 0.23, "highest_filled_level_eV": -7.91, "orbital_gap_eV": 7.56, "zero_point_energy_kJ_per_mol": 57.3, "entropy_at_298_K_J_per_mol_K": 223, "strongest_harmonic_infrared_bands_[cm⁻¹,km/mol]": [[924, 24], [1016, 21], [2198, 75], [2213, 201]], "atoms_Å": "As 0.000 0.000 0.000; H -1.062 0.108 -1.080; H -0.704 1.030 0.864; H 0.853 1.067 -0.663"}}, {"species": "MeN=CH2", "name": "N-methylmethanimine", "formula": "C2H5N", "smiles": "C=NC", "spin": "singlet"}], "run_times": ["search over shapes, conformers and spins, with the learned potential OrbMol-v2, 3 runs (4 to 12 atoms): 14 to 55 s each on 4 vCPUs (AMD EPYC).", "PBE0-D3(BJ) relaxations and vibrations, in the DFT code, 3 runs (4 to 12 atoms): 24 to 100 s each on 4 vCPUs (AMD EPYC).", "single points in four functionals, with PBE0's charges and bond orders, in the DFT code, 4 runs (4 to 12 atoms): 10 to 128 s each on 4 vCPUs (AMD EPYC).", "CCSD(T) in a triple-zeta basis, and MP2 in a quadruple-zeta one, in the DFT code, 2 runs (12 atoms): 31 to 41 s each on 16 vCPUs (AMD EPYC).", "CCSD(T) in a triple-zeta basis, and MP2 in a quadruple-zeta one, in the DFT code (4 atoms): 5 s on 4 vCPUs (AMD EPYC).", "CCSD(T) in a triple-zeta basis, and MP2 in a quadruple-zeta one, in the DFT code (8 atoms): 6 s on 8 vCPUs (AMD EPYC).", "search for the saddle point, with the learned potential OrbMol-v2 (12 atoms): 206 s on 4 vCPUs (AMD EPYC).", "PBE0-D3(BJ) saddle search and vibrations, in the DFT code (12 atoms): 321 s on 4 vCPUs (AMD EPYC)."]}